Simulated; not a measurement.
{"formula": "Ni2Pt", "space_group": "Pnma", "property": "magnetic ground state among collinear orders", "method": {"name": "r²SCAN", "program": "dft", "known_error": "On metals of V to Ni other than oxides and halides in our tests, it told rightly whether a magnet has a net moment or is an antiferromagnet in 82 of 96, made strong magnets' net moments 14% too large on average, and gave moments to 13 of 22 that have no magnetic order. Its competing phases and elements may have used any of our builds. Put on one zero, their energies agreed within 0.13 meV per atom in nine of ten, but about one magnetic run in fifty ended in another state."}, "notes": ["The moments are spins alone, and a site's is that within a sphere whose radius is about 0.4 of its atom's shortest bond.", "A label such as Ni1 counts that element's sites, in the structure's order.", "The values with spin–orbit coupling rest on a further run, with no atom moved and the spins started along c. All the others leave it out.", "Moments that are too large can reverse the polarisation's sign, as they do in iron.", "In our tests r²SCAN made most magnetic metals' net moments too large, a few by over half. A weak moment can be several times too large, and even a large one may not be real."], "caution": "Some of these results are doubtful; see the notes after them.", "structure": {"cell": {"a": 5.182, "b": 2.656, "c": 10.896}, "sites": [["Ni", "4c", 0.1163, 0.25, 0.2506], ["Ni", "4c", 0.1318, 0.25, 0.5881], ["Pt", "4c", 0.1395, 0.25, 0.9114]], "relaxed_in": "r²SCAN", "starting_structure": "a calculated one from the Alexandria database"}, "values": {"magnetic_order": "ferromagnetic", "kind_of_order_is_decided_in_this_method": true, "net_moment_μB_per_formula_unit": 1.95, "magnetisation_T": 0.61, "site_moments_μB": {"Ni1": 0.89, "Ni2": 0.95, "Pt": 0.27}, "spin_polarisation_at_fermi_level_percent": -57, "with_spin_orbit": {"sizes_of_spin_moments_μB": {"Ni": 0.91, "Pt": 0.27}, "net_spin_moment_μB_per_formula_unit": 1.92}, "without_it_on_the_same_k_points": {"sizes_of_spin_moments_μB": {"Ni": 0.93, "Pt": 0.28}, "net_spin_moment_μB_per_formula_unit": 1.98}, "list_of_orders": [{"order": "parallel spins", "energy_meV_per_magnetic_atom": 0}, {"order": "spins opposed in none of the Ni1–Ni2 pairs at 2.55 Å, none at 2.57 Å and all of the Ni2–Ni2 pairs at 2.71 Å", "energy_meV_per_magnetic_atom": 32}, {"order": "spins opposed in none of the Ni1–Ni2 pairs at 2.55 Å, all at 2.57 Å and none of the Ni2–Ni2 pairs at 2.71 Å (0.5 to 0.9 μB on Ni)", "energy_meV_per_magnetic_atom": 84}, {"order": "spins opposed in all of the Ni1–Ni2 pairs at 2.55 Å, none at 2.57 Å and all of the Ni2–Ni2 pairs at 2.71 Å", "energy_meV_per_magnetic_atom": 110}]}, "ground_state": {"method": "r²SCAN", "program": "dft", "energy_above_hull_meV_per_atom": 23}, "notes_on_the_results": {"notes": ["By their coarse meshes of k-points, the list's energies can be several meV off.", "The polarisation is averaged over about 0.1 eV, and is negative since it favours the minority spin.", "Another structure of this formula, one from Alexandria in space group Cmcm, lies 17 meV per atom below the crystal.", "This is the lowest state found from 18 collinear starts. The list's distances and energies, per Ni, are from rougher runs with fewer k-points, on the structure relaxed from parallel spins. With the two compared states relaxed and with the full k-points, the best other state lies 33 meV per Ni higher. The list leaves out further states, from +95 up."]}}